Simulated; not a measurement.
{"formula": "C6H8Cl2CuN2", "space_group": "C2/m", "property": "magnetic ground state among collinear orders", "method": {"name": "r²SCAN+rVV10", "program": "dft", "known_error": "On insulators without a U in our tests, it told rightly whether a magnet has a net moment or is an antiferromagnet in 124 of 135, missed measured ordered moments by 0.4 μB on average, and gave an order to 9 of 22 that really have none. Its competing phases and elements may have used one too. Put on one zero, their energies agreed within 0.13 meV per atom in nine of ten, but about one magnetic run in fifty ended in another state."}, "notes": ["The moments are spins alone, and a site's is that within a sphere whose radius is about 0.4 of its atom's shortest bond.", "A label such as Cl1 counts that element's sites, in the structure's order.", "r²SCAN binds monovalent Cu in halides too weakly against divalent Cu and the metal, by 0.3 to 0.5 eV for each Cu atom in our tests against measurement. So it makes the real CuCl, CuBr and CuI unstable, and halides with less Cu too stable.", "Without a U, the gap in r²SCAN+rVV10 of a compound with moments on an open d shell can be several times too narrow."], "caution": "Some of these results are doubtful; see the notes after them.", "structure": {"cell": {"a": 12.538, "b": 6.845, "c": 9.427, "beta": 105.69}, "sites": [["N", "8j", 0.0409, 0.2014, 0.3242], ["H", "8j", 0.0647, 0.3584, 0.919], ["H", "8j", 0.1199, 0.1441, 1.0138], ["H", "8j", 0.1662, 0.1813, 0.5196], ["H", "8j", 0.1804, 0.2439, 0.8814], ["Cu", "4i", 0.4574, 0, 0.6646], ["C", "8j", 0.027, 0.1031, 0.7875], ["C", "8j", 0.1019, 0.2178, 0.9077], ["C", "8j", 0.1108, 0.1007, 0.4312], ["Cl", "4i", 0.3134, 0, 0.7646], ["Cl", "4i", 0.3688, 0, 0.3742]], "relaxed_in": "r²SCAN+rVV10", "starting_structure": "a measured one from the Crystallography Open Database"}, "values": {"magnetic_order": "antiferromagnetic", "kind_of_order_is_decided_in_this_method": true, "net_moment_μB_per_formula_unit": 0.0, "site_moments_μB": {"N": [0.06, -0.06], "Cu": [0.59, -0.59], "Cl1": [0.09, -0.09], "Cl2": [0.08, -0.08]}, "list_of_orders": [{"order": "the ground state's order (spins opposed in all of the Cu–Cu pairs at 3.55 Å, all at 6.12 Å and half at 6.30 Å)", "energy_meV_per_magnetic_atom": -4.2}, {"order": "spins opposed in all of the Cu–Cu pairs at 3.55 Å, none at 6.12 Å and half at 6.30 Å", "energy_meV_per_magnetic_atom": -4.2}, {"order": "spins opposed in none of the Cu–Cu pairs at 3.55 Å, all at 6.12 Å and half at 6.30 Å", "energy_meV_per_magnetic_atom": -3.1}, {"order": "spins opposed in none of the Cu–Cu pairs at 3.55 Å, none at 6.12 Å and half at 6.30 Å", "energy_meV_per_magnetic_atom": -3.0}, {"order": "parallel spins", "energy_meV_per_magnetic_atom": 0}]}, "ground_state": {"method": "r²SCAN+rVV10", "program": "dft", "energy_above_hull_meV_per_atom": 241}, "notes_on_the_results": {"notes": ["By their coarse meshes of k-points, the list's energies can be several meV off.", "Spins are opposed in all of the Cu–Cu pairs at 3.54 Å.", "This is the lowest state found from 13 collinear starts. The list's distances and energies, per Cu, are from rougher runs with fewer k-points, on the structure relaxed from parallel spins. With the two compared states relaxed and with the full k-points, this state lies 4.3 meV per Cu below parallel spins. The list leaves out further states, from −1.5 up."]}}